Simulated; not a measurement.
{"formula": "Bi7O5F11", "space_group": "C2", "property": "the gap and the moments in a hybrid functional", "method": {"name": "a hybrid functional, starting from the crystal as relaxed in r²SCAN", "program": "dft", "settings": {"hybrid": "PBE0"}, "run_in": "PBE0", "as_run": ["The DFT code calculated the crystal as relaxed in r²SCAN, with no atom moved, in PBE0, which has 25% exact exchange at every range, with the rest of exchange and correlation from PBE."], "in_general": "Bands and any moments are made self-consistent in the hybrid from the ground state's magnetic order, with atoms held and without spin–orbit coupling. The less a crystal screens, the more exact exchange it needs. In our tests against 125 nonmagnetic solids' measured gaps, HSE06 was mostly nearer where PBE0 gave under 5 eV, which averaged 0.5 too wide. PBE0 was nearer above. Beyond 6.5 eV both fell short. The DFT code gives the levels and the moments, and our own scripts find the band edges among them.", "caveats": ["Spin–orbit coupling, which is left out, may narrow this gap. In our tests on 266 insulators with bismuth, pooled over methods from PBE and r²SCAN to hybrids and G₀W₀, it took 0.45 eV off the gap in the median, and up to 1.7."]}, "notes": ["The DFT code calculated the crystal as relaxed in r²SCAN, with no atom moved, in PBE0, which has 25% exact exchange at every range, with the rest of exchange and correlation from PBE."], "structure": {"cell": {"a": 13.547, "b": 5.536, "c": 9.178, "beta": 95.73}, "sites": [["Bi", "2a", 0, 0, 0], ["Bi", "4c", 0.0693, 0.6078, 0.7119], ["Bi", "4c", 0.1251, 0.0232, 0.4206], ["Bi", "4c", 0.193, 0.5953, 0.1392], ["O", "2b", 0, 0.8096, 0.5], ["O", "4c", 0.0573, 0.8233, 0.2257], ["O", "4c", 0.107, 0.7295, 0.9499], ["F", "2b", 0, 0.3037, 0.5], ["F", "4c", 0.0578, 0.3321, 0.2169], ["F", "4c", 0.1418, 0.972, 0.6918], ["F", "4c", 0.179, 0.2434, 0.981], ["F", "4c", 0.1894, 0.6587, 0.4643], ["F", "4c", 0.2439, 0.9671, 0.2419]], "relaxed_in": "r²SCAN", "starting_structure": "a measured one from the Crystallography Open Database"}, "values": {"band_gap_by_PBE0_in_eV": 6.04}, "notes_on_the_results": {"notes": ["Band gap (PBE0): 6.04 eV, direct, at the zone-boundary point k = (1, 0, 0). The valence bands are as high at a point near k = (0.69, 0, 0.36), to within 0.01 eV. Spin–orbit coupling, which is left out, may narrow this gap. In our tests on 266 insulators with bismuth, pooled over methods from PBE and r²SCAN to hybrids and G₀W₀, it took 0.45 eV off the gap in the median, and up to 1.7. r²SCAN's own gap is 4.53 eV, from a point near k = (0, 0.35, 0.5) to the zone-boundary point k = (1, 0, 0), and its least direct gap is 4.55 eV. Here k is in the reciprocal axes of the conventional cell."]}, "run_times": {"this_calculation": ["PBE0 single point with band energies (23 atoms, 24 k-points, bands at 6 k-points): 80 s on 16 vCPUs (AMD EPYC)."]}}